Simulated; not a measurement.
{"formula": "K2ErIO6", "space_group": "R-3m", "property": "band gap", "method": {"name": "HSE06, without phonons or spin–orbit coupling, but for the values that name the coupling", "program": "our DFT code", "known_error": "In our tests on crystals other than halides to which it gave 4 to 6 eV, HSE06 missed 14 measured band gaps by 0.4 eV on average, nearly always too narrow, and 28 edges of absorption by as much, either way."}, "notes": ["Real 4f levels can lie within the gap, and absorb light below it.", "The remaining notes are on the crystal's structure and ground state.", "Er is calculated as trivalent, with its 4f electrons held in the core, so their moment and levels are left out. Its PAW file is pslibrary's, regenerated with an added f projector that was set by agreement with VASP.", "The ground state's values with spin–orbit coupling are our DFT code's without it, plus the changes that VASP finds in r²SCAN, since our DFT code can't add it with our PAW files that hold 4f electrons in the core."], "caution": "Some of these results are doubtful; see the notes after them.", "values": {"band_gap_eV": 4.04, "gap_type": "direct", "valence_top_at": "Γ", "conduction_bottom_at": "Γ", "least_direct_gap_eV": 4.04, "band_gap_with_spin_orbit_eV": 4.04, "least_direct_gap_with_spin_orbit_eV": 4.04}, "structure": {"cell": {"a": 6.011, "c": 29.454}, "sites": [["K", "6c", 0, 0, 0.1344], ["K", "6c", 0, 0, 0.2673], ["Er", "6c", 0, 0, 0.4006], ["I", "3a", 0, 0, 0], ["I", "3b", 0, 0, 0.5], ["O", "18h", 0.1435, 0.8565, 0.4608], ["O", "18h", 0.1471, 0.8529, 0.0366]], "relaxed_in": "r²SCAN", "starting_structure": "a calculated one from the Alexandria database"}, "ground_state": {"method": "r²SCAN", "program": "our DFT code", "energy_above_hull_meV_per_atom": 0, "band_gap_eV": 2.88, "band_gap_with_spin_orbit_eV": 2.88, "magnetic_order_without_4f_moments": "none"}, "notes_on_the_results": {"notes": ["Spin–orbit coupling doesn't change the gap in VASP's r²SCAN on this structure, and so is taken not to change HSE06's. That is only an estimate. The least direct gap with it is estimated in the same way. The coupling can't be added in our DFT code, since our PAW files with 4f electrons in the core are only scalar-relativistic."]}, "run_times": {"this_property": ["Our DFT code, HSE06 single point (20 atoms, 32 k-points): 32 s on 16 vCPUs (Intel Xeon)."]}}